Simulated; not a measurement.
{"formula": "MgFeGe2", "space_group": "Cmcm", "property": "plasma frequency and Fermi velocity", "method": {"name": "r²SCAN", "program": "The DFT code and BoltzTraP2 26.3.1", "known_error": "In our tests on 28 metals, its plasma frequencies missed the measured ones by 13% in the median and were mostly too high, most of all in the magnets Fe and FeSn, at 1.7 and 2.6 times the measured."}, "notes": ["BoltzTraP2 interpolated the bands from 1001 irreducible k-points. The sums over the Fermi surface are at 300 K, without spin–orbit coupling. The plasma frequency is Drude's, unscreened. All electrons are taken to have one mean free path λ, which isn't calculated. Correlations that make electrons heavier are left out.", "These are the figures of the magnetic order that is given, and can change much with that order.", "The remaining notes are on the crystal's structure and ground state.", "r²SCAN puts the magnetic metals Cr, Fe and Co too low in energy beside many of their compounds, so one that has been made can seem unstable, most of all where that element is among its competing phases.", "r²SCAN can give a metal moments that are too large, or that the real one lacks, and can choose the wrong order."], "values": {"plasma_frequency_eV": 3.12, "rms_fermi_velocity_1e5_m_per_s": 4.25, "resistivity_times_mean_free_path_1e-16_ohm_m2": 23.6, "lowest_plasma_frequency_eV": 2.03, "highest_plasma_frequency_eV": 3.67, "resistivity_times_mean_free_path_along_best_axis_1e-16_ohm_m2": 17.5, "resistivity_times_mean_free_path_along_worst_axis_1e-16_ohm_m2": 45.0}, "structure": {"cell": {"a": 3.44, "b": 9.592, "c": 7.56}, "sites": [["Mg", "4c", 0, 0.0563, 0.25], ["Fe", "4c", 0, 0.7789, 0.25], ["Ge", "8f", 0, 0.3534, 0.0399]], "relaxed_in": "r²SCAN", "starting_structure": "a calculated one from the Alexandria database"}, "ground_state": {"method": "r²SCAN", "program": "dft", "energy_above_hull_meV_per_atom": 155, "magnetic_order": "antiferromagnetic"}, "notes_on_the_results": {"notes": ["The plasma frequency is 3.67 eV along a, 3.41 along c and 2.03 along b, with a root mean square of 3.12. On their own k-mesh, these sums have 0.32 states per eV and atom at the Fermi level.", "The resistivity times λ is 17.5 × 10⁻¹⁶ Ω m² along a, 21.0 along c and 45.0 along b, with a harmonic mean of 23.6."]}, "run_times": {"this_property": ["r²SCAN single point with band energies, 8 runs (16 atoms, 360 k-points, spin-polarised): from 30 s (bands at 69 k-points) to 66 s (bands at 500 k-points) on 16 vCPUs (AMD EPYC), summing to 6.9 min.", "BoltzTraP2, band interpolation and Boltzmann transport, 4 runs (16 atoms, 12 bands): from 6 s (69 irreducible k-points) to 12 s (1,001 irreducible k-points) on 4 vCPUs (AMD EPYC), summing to 30 s.", "Together these used 1.9 vCPU-hours."]}}